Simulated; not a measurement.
{"formula": "MgHgBr2", "space_group": "R-3m", "property": "band gap", "method": {"name": "HSE06, without phonons or spin–orbit coupling, but for the values that name the coupling", "program": "dft", "known_error": "In our tests on 150 semiconductors to which it gave 1 to 4 eV, HSE06 missed the measured gap by 0.3 eV on average, and was up to about 1 eV too narrow in ionic ones."}, "notes": ["HSE06's band edges were sought on its k-mesh, at points where the ground state's bands lie at or near their edges, and where its own levels pointed to a narrower gap. So a place that symmetry doesn't fix is usually taken from those bands, and is only rough.", "The change that spin–orbit coupling makes to the gap is from HSE06 made self-consistent with it.", "In our tests on 16 gaps under 4 eV, HSE06 with the coupling was 0.2 eV narrower than measured on average, and it can be 1 eV narrower in an ionic crystal.", "Coordinates of k are in the reciprocal axes of the conventional cell."], "caution": "The crystal's structure or ground state is in some doubt; see the notes after the results.", "values": {"band_gap_eV": 2.6, "gap_type": "indirect", "valence_top_at": "near k = (0.33, 0.33, 0)", "conduction_bottom_at": "zone-boundary point k = (0.5, 0, 0.5)", "least_direct_gap_eV": 3.07, "least_direct_gap_at": "zone-boundary point k = (0.5, 0, 0.5)", "band_gap_with_spin_orbit_eV": 2.5, "least_direct_gap_with_spin_orbit_eV": 2.97}, "structure": {"cell": {"a": 3.767, "c": 31.182}, "sites": [["Mg", "3a", 0, 0, 0], ["Hg", "3b", 0, 0, 0.5], ["Br", "6c", 0, 0, 0.3821]], "relaxed_in": "r²SCAN+rVV10", "starting_structure": "a calculated one from the Alexandria database"}, "ground_state": {"method": "r²SCAN+rVV10", "program": "dft", "energy_above_hull_meV_per_atom": 104, "band_gap_eV": 2.42, "band_gap_with_spin_orbit_eV": 2.31, "magnetic_order": "none"}, "notes_on_the_results": {"notes": ["The remaining notes are on the crystal's structure and ground state.", "The crystal's strongest bonds, judged by their lengths, formed layers before its relaxation, and now form a three-dimensional network."]}, "run_times": {"this_property": ["HSE06 single point with band energies, 2 runs (4 atoms): 11 s (49 k-points, bands at 2 k-points) and 21 s (100 k-points, bands at 4 k-points) on 16 vCPUs (Intel Xeon).", "HSE06+SOC single point with band energies (4 atoms, 49 k-points, bands at 2 k-points): 48 s on 16 vCPUs (Intel Xeon).", "Together these used 21 vCPU-minutes."]}}